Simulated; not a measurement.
{"formula": "AgV2(PO4)3", "space_group": "R-3c", "property": "Bader charges", "method": {"name": "r²SCAN+U (U = 1 eV on V), with Bader's analysis of the density", "program": "our DFT code", "known_error": "In our tests on over 100 crystals, our DFT code's and VASP's mean charges of an element differed by 0.01 e in the median, and by about 0.3 e at most, in perchlorates, where our DFT code's match a calculation with all the electrons."}, "notes": ["A Bader charge is not an oxidation state: in a salt it's usually smaller, and in an alloy it also counts how the atoms share the space.", "Our own script averages the atoms' charges, and gives any maximum of the density on a bond between two like atoms of a non-metal or metalloid to those atoms.", "The remaining notes are on the crystal's structure and ground state.", "r²SCAN+U can choose the wrong magnetic order, or give one to a crystal that really has none.", "A U can give moments to a compound with one d electron that really has none, as it does the metal SrVO₃, and VO₂, whose ions really pair."], "values": {"mean_charges_e": {"Ag": 0.8, "V": 2.35, "P": 3.91, "O": -1.44}, "mean_basin_volumes_Å3": {"Ag": 20.6, "V": 6.7, "P": 2.8, "O": 15.0}}, "structure": {"cell": {"a": 8.458, "c": 21.813}, "sites": [["Ag", "6b", 0, 0, 0], ["V", "12c", 0, 0, 0.146], ["P", "18e", 0.2863, 0, 0.25], ["O", "36f", 0.0281, 0.1914, 0.9099], ["O", "36f", 0.0287, 0.201, 0.1922]], "relaxed_in": "r²SCAN+U (U = 1 eV on V)", "starting_structure": "a guess, made by putting other elements into another crystal's structure, and relaxing or resizing it with learned potentials"}, "ground_state": {"method": "r²SCAN+U", "program": "our DFT code", "energy_above_hull_meV_per_atom": 0, "magnetic_order": "antiferromagnetic"}, "run_times": {"this_property": ["Our DFT code, r²SCAN+U single point with Bader charges (36 atoms, 108 k-points, spin-polarised): 41 s on 16 vCPUs (AMD EPYC)."]}}